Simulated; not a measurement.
{"formula": "CsMg4BiSb2", "space_group": "P4/mmm", "property": "relaxed structure and formation energy", "method": {"name": "r²SCAN+rVV10", "program": "our DFT code"}, "notes": ["A learned potential took the relaxation's first steps, and DFT finished it. No distortion of lower symmetry was looked for, except any that an order of spins or orbitals brings, so the crystal may be unstable against one.", "The values with spin–orbit coupling rest on a further run, with no atom moved. All the others leave it out. In our tests on six compounds, our DFT code and VASP differed by 0.01 eV per atom on average in the coupling's effect on the formation energy.", "The hull is built from a list of measured and predicted phases of these elements, in the same method. Most of those were relaxed by a learned potential and then loosely by DFT, which in a few left the potential's cell as it was.", "Without spin–orbit coupling, which lowers free atoms of Tl, Pb, Bi and Po, the cohesive energy is too high.", "Our list of phases has no other structure of this formula, so none was compared.", "Without spin–orbit coupling, the gap in r²SCAN+rVV10 of a compound of Pb, Bi or Po can be far wider than the real one, as it is in PbTe and Bi₂Te₃.", "With spin–orbit coupling a gap in r²SCAN+rVV10 is usually too narrow, so it needn't be nearer the real one than the gap without."], "structure": {"cell": {"a": 4.75, "c": 11.461}, "sites": [["Cs", "1a", 0, 0, 0], ["Mg", "4i", 0, 0.5, 0.337], ["Bi", "1b", 0, 0, 0.5], ["Sb", "2h", 0.5, 0.5, 0.2042]], "relaxed_in": "r²SCAN+rVV10", "before_relaxation": {"source": "a calculated one from the Alexandria database", "space_group": "P4/mmm", "cell": {"a": 4.804, "c": 11.723}, "sites": [["Cs", "1a", 0, 0, 0], ["Mg", "4i", 0, 0.5, 0.3378], ["Bi", "1b", 0, 0, 0.5], ["Sb", "2h", 0.5, 0.5, 0.2055]]}}, "values": {"formation_energy_eV_per_atom": -0.575, "energy_above_hull_meV_per_atom": 16, "cohesive_energy_eV_per_atom": 2.6, "band_gap_eV": 0.97, "gap_is_direct": false, "least_direct_gap_eV": 1.37, "density_g_per_cm3": 4.38, "volume_Å3_per_atom": 32.32, "magnetic_order": "none", "formation_energy_with_spin_orbit_eV_per_atom": -0.564, "band_gap_with_spin_orbit_eV": 0.72, "least_direct_gap_with_spin_orbit_eV": 1.1, "dimensions_of_bonding": 3, "is_polar": false, "nearest_neighbours_Å": {"Mg–Sb": 2.82, "Mg–Bi": 3.02, "Cs–Sb": 4.09}, "neighbours": {"Cs": "8 Sb at 4.09 Å, 8 Mg at 4.53 Å and 4 Cs at 4.75 Å", "Mg": "2 Sb at 2.82 Å, 2 Bi at 3.02 Å and 4 Mg at 3.36 Å", "Bi": "8 Mg at 3.02 Å [cube]", "Sb": "4 Mg at 2.82 Å and 4 Cs at 4.09 Å"}, "lowest_mixture_of_other_formulas": [{"formula": "CsMg4Sb3", "space_group": "P4/mmm", "share_of_atoms": 0.5, "formation_energy_eV_per_atom": -0.633, "structure_is_from": "OQMD"}, {"formula": "CsMg4Bi2Sb", "space_group": "P4/mmm", "share_of_atoms": 0.5, "formation_energy_eV_per_atom": -0.548, "structure_is_from": "Alexandria"}], "energy_above_that_mixture_meV_per_atom": 16}, "notes_on_the_results": {"notes": ["The formation energy is relative to bcc Cs, hcp Mg, rhombohedral Bi and rhombohedral Sb.", "No moments survive from a start with parallel spins.", "The band gap is indirect, from a point near k = (0.08, 0.08, 0) to M. The least direct gap lies at Γ. Here k is in the reciprocal axes of the conventional cell."], "on_the_method": {"known_error": "On compounds with a large volume per atom in our tests, it missed measured formation enthalpies by 0.06 eV per atom and volumes by 1.7% on average. Its competing phases and elements may have used any of our builds. Put on one zero, their energies agreed within 0.13 meV per atom in nine of ten, but about one magnetic run in fifty ended in another state."}}, "run_times": {"relaxation_and_ground_state": ["The learned potential PET-MAD, first guess at the structure, which DFT may not use (8 atoms): 14 s on 4 vCPUs (Intel Xeon).", "Our DFT code, r²SCAN+rVV10 single point, 3 runs (8 atoms): from 11 s (64 k-points) to 15 s (144 k-points) on 4 vCPUs (Intel Xeon), summing to 38 s.", "Our DFT code, r²SCAN+rVV10 relaxation (8 atoms, 72 k-points, 5 steps): 22 s on 4 vCPUs (Intel Xeon).", "Our DFT code, r²SCAN+rVV10 single point with band energies (8 atoms, 100 k-points, bands at 69 k-points): 5 s on 16 vCPUs (Intel Xeon).", "Our DFT code, r²SCAN+rVV10 single point with band energies (8 atoms, 100 k-points, bands at 13 k-points): 20 s on 4 vCPUs (Intel Xeon).", "Our DFT code, r²SCAN+rVV10+SOC single point with band energies, 2 runs (8 atoms, 64 k-points): 7 s (bands at 12 k-points) and 7 s (with a search for the band edges over many further k-points) on 16 vCPUs.", "Together these used 11 vCPU-minutes."]}}